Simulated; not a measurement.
{"film": "amorphous In–Zn oxide (In:Zn = 5:1)", "defect": "one added H", "method": "Plane-wave PAW DFT in VASP 6.6.1, with the potentials In_d, Ga_d_GW, Zn, O and H, at 450 eV, in a periodic amorphous cell of about 72 metal atoms, made self-consistent at the one k-point (¼, ¼, ¼). Each run begins with a rough one in PBEsol, which in a charged cell gives a BRMIX warning, as it starts from neutral atoms. Every run is a single point at a structure that r²SCAN relaxed in our DFT code, in a cell that a learned potential had quenched. A defect's structure is a minimum from a search about one site. It needn't be the lowest there, nor its charge the stable one. The cell has one defect for about 100 O, and a uniform background cancels any charge. Its O are matched to the perfect film's by the least movement, which also names any vacant site, and a distance from the defect is from the nearest of that site and its H. r²SCAN and LAK are meta-GGAs, and HSE06 is a screened hybrid. A shift is a core electron's binding energy, as XPS sees it, less its element's mean in the perfect cell. An initial-state shift has no hole, and is that of the depth of r²SCAN's 1s level, for the metals too. A shift with the hole comes from the cost in total energy of taking an electron from one atom's O 1s, In 3d, Ga 2p or Zn 2p shell and out of the cell, while the valence electrons relax, without spin, and the atoms and the other core electrons are held. That cost less the 1s level's depth is set against its mean over eight O, or two atoms of that metal, drawn at random from the perfect cell, and the difference is added to the initial-state shift. A defect's cell is aligned with the perfect one on the levels of the half of the atoms that lie furthest from the defect. The atoms described are any hydroxyl's O, the nearest metal to any H on metal and, where electrons are trapped, the nearby metal or pair of metals whose spheres gain most s electrons in r²SCAN. Beside an H, those must also match the metals that hold the electrons in our DFT code. If that leaves no O or no metal, the most changed one is added, which is that within 4 Å whose 1s level the defect moves most, up or down. In, Ga and Zn count as bonded to O within 2.65, 2.35 and 2.5 Å, and to H within 2.45, 2.2 and 2.25, and H to O within 1.3.", "film's_making": "The film is modelled by 7 cubic, periodic and stoichiometric cells of 174 atoms, with no surface and no hydrogen of their own. A learned potential cooled each from a melt, at 30 K/ps from 1,900 to 700 K, at no pressure. Most compositions were cooled more slowly, but those like this one then tend to crystallise. 1 more of this film's cells was dropped for beginning to crystallise. r²SCAN relaxed the cells to zero pressure, though a cube keeps a shear stress of about 1 GPa, and aged them: it put a vacancy (neutral, and +2) or a proton at each O, or a hydride beside each metal atom, relaxed, undid that and relaxed again, and kept any form that was over 0.04 eV lower with no O–O or metal–metal bond. A wider search can still find lower ones. A sputtered or ALD film isn't made so, and its structure may differ.", "known_errors": "An initial-state shift can have the wrong sign beside a defect: in our first 450 or so defects, r²SCAN's hole added 0.4 to 1.0 eV at a hydroxyl, and took 0.3 to 1.0 eV from a metal with trapped electrons, 0.2 ± 0.1 from a hydride's metal and 0.1 ± 0.2 from an O beside a vacancy. Beside a charged defect that was alone, with no free carriers, the shifts would be roughly 0.2 eV higher for each positive charge and lower for each negative one, which can be 100% of them, and that isn't added. The few drawn atoms leave the zero of the shifts with a hole unsure by about 0.04 eV, or 8% of a shift of 0.5 eV. In five defects' cells, a cutoff of 600 eV or four k-points moved r²SCAN's shifts by at most 0.01 eV, or 2% of their mean size. Between gases, such shifts were within about 5% of those of PySCF with all electrons, though each metal had only two or three gases. No larger cell was tried, and no second code has repeated a film.", "lab_check": "Against hydroxyls' measured O 1s shifts in eight crystalline hydroxides and oxyhydroxides, r²SCAN's were 14% (0.16 eV) off on average, mostly too small, which passes our bar of 25%. LAK's and HSE06's were 12% off. In amorphous InGaZnO₄, ZnGa₂O₄ and ZnAl₂O₄, seven separations of O 1s from a metal's line, less the same in that metal's own oxide, were 92% (0.23 eV) off in r²SCAN, which misses that bar, though the sources themselves scatter by 0.1 to 0.3 eV. The shifts of metal–metal bonds in GaSe and InSe had the right sign and were 33% too small, but are too few for a test. No shift at a vacancy or a hydride was checked.", "series": "XPS shifts: added H atoms in amorphous In–Zn oxide (In:Zn = 5:1)", "cell": {"name": "cell 3, site 94", "atoms_with_no_defect": "In60 Zn12 O102", "side_Å": 13.24, "film's_density_g/cm³": 6.63}, "charge": "−1", "hydrogen_is": "H on metal", "atoms_within_4_Å_of_the_defect_or_described_below,_by_their_numbers_in_this_cell,_xyz_in_Å": "H 174: 0.00 0.00 0.00; In 9: -0.63 -0.91 1.39; In 4: -0.41 1.12 -1.46; O 129: 2.61 0.25 -0.31; O 154: 0.87 0.51 2.46; O 94: 0.89 -1.32 -2.14; O 119: 0.63 2.61 -0.16; O 169: -2.05 -0.15 -1.86; In 49: 2.17 1.72 1.05; O 107: -1.25 -2.68 0.36; O 82: -2.92 -0.34 0.87; O 160: -2.07 2.28 -0.40; O 106: 1.36 1.62 -2.59; O 121: 0.58 -2.37 2.49; In 52: 2.57 -0.09 -2.38; Zn 71: -3.02 -2.01 -0.17; In 36: -1.12 -1.85 -2.94; O 151: -1.67 -0.58 3.24; In 6: 1.33 -3.19 -1.31; In 8: -0.81 1.36 3.50; In 47: -0.92 3.71 0.73; In 18: -3.83 0.95 -0.56", "about_this_form": ["This form came from a search for H on metal, which usually isn't the lowest at this charge: in r²SCAN a hydroxyl beside a metal–metal bond is often lower."], "atoms": [{"line": "O 1s of atom 107", "is": "the most changed O within 4 Å", "neighbours_(and_how_many_O_each_metal_has)": "Zn at 1.97 Å (4 O), In at 2.07 Å (6 O), In at 2.14 Å (5 O)", "from_the_defect_Å": 2.97, "in_the_perfect_film": "Zn at 1.99 Å (4 O), In at 2.05 Å (5 O), In at 2.09 Å (6 O)", "moved_from_there_Å": 0.17, "initial-state_shift_in_r²SCAN_eV": -0.12, "of_which_the_change_from_the_perfect_film_eV": -0.38, "shift_with_the_hole_eV": {"r²SCAN": -0.13, "LAK": -0.13, "HSE06": -0.14}}, {"line": "In 3d of atom 9", "is": "the nearest metal to an H on metal", "neighbours": "O at 2.14, 2.15, 2.20, 2.33 and 2.41 Å; H at 1.77 Å; nearest metal Zn at 3.06 Å", "from_the_defect_Å": 1.77, "in_the_perfect_film": "O at 2.05, 2.06, 2.13, 2.22 and 2.39 Å; nearest metal In at 3.04 Å", "moved_from_there_Å": 0.14, "initial-state_shift_in_r²SCAN_eV": 0.36, "of_which_the_change_from_the_perfect_film_eV": -0.17, "shift_with_the_hole_eV": {"r²SCAN": 0.16, "LAK": 0.16, "HSE06": 0.16}}], "other_atoms_within_4_Å": {"columns": "the atom (and its neighbours), its distance from the defect in Å, its initial-state shift in r²SCAN, and the change in that from the perfect film, in eV", "rows": ["In 4 (5 O and 1 H, was 6 O) 1.89 0.28 -0.20", "O 129 (In3) 2.64 -0.47 -0.10", "O 154 (In3Zn, was In3) 2.66 0.40 -0.04", "O 94 (In3, was In4) 2.67 -0.45 -0.30", "O 119 (In4) 2.69 0.43 -0.04", "O 169 (In4) 2.77 -0.38 -0.15", "In 49 (6 O) 2.96 0.05 0.09", "O 82 (In3Zn) 3.06 -0.08 -0.12", "O 160 (In4) 3.11 -0.11 0.09", "O 106 (In4) 3.35 0.02 0.11", "O 121 (In3Zn) 3.49 0.02 -0.17", "In 52 (5 O) 3.51 -0.09 -0.03", "Zn 71 (4 O) 3.63 -0.43 -0.10", "In 36 (6 O) 3.65 -0.38 0.02", "O 151 (In3Zn) 3.69 0.41 0.11", "In 6 (5 O) 3.69 -0.33 -0.21", "In 8 (5 O) 3.84 0.46 0.16", "In 47 (5 O) 3.89 0.05 0.05", "In 18 (6 O) 3.99 0.15 0.06"]}, "initial-state_shifts_in_r²SCAN_of_the_cell's_102_O": {"mean_change_from_the_perfect_film_of_the_11_within_4_Å_eV": -0.09, "greatest_eV": {"here": 0.67, "at_the_same_sites_in_the_perfect_film": 0.75}, "number_over_+0.8_eV": {"here": 0, "at_the_same_sites_in_the_perfect_film": 0}}, "rough_addition_to_the_shifts_beside_the_defect_if_it_were_alone,_with_no_background_or_free_carriers,_as_a_point_charge_in_the_film's_calculated_static_permittivity_eV": -0.16, "mean_seconds_for_one_hole_on_16_vCPUs,_with_the_last_two_starting_from_r²SCAN's_orbitals": {"the start in PBEsol": 365, "r²SCAN": 480, "LAK": 682, "HSE06": 4028}, "run_times": ["r²SCAN ground state, with core levels and field gradients, in VASP, 2 runs (174 to 175 atoms): 604 to 921 s each on 16 vCPUs (AMD EPYC).", "single points with a core hole in r²SCAN, then LAK, then HSE06, in VASP, 2 runs (175 atoms): 3,431 to 7,682 s each on 16 vCPUs (AMD EPYC, Intel Xeon).", "LAK ground state, with core levels and field gradients, in VASP (175 atoms): 768 s on 16 vCPUs (AMD EPYC).", "HSE06 ground state, with core levels and field gradients, in VASP (175 atoms): 2,119 s on 16 vCPUs (AMD EPYC)."]}